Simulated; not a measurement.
{"formula": "RbZr2(PO4)3", "space_group": "R-3c", "property": "lattice thermal conductivity", "of": {"temperature_K": 300}, "method": {"name": "the phonons' Boltzmann equation with three-phonon, four-phonon and isotope scattering, and wave-like tunnelling between branches, on forces from r²SCAN", "program": "The DFT code, and phono3py 4.13, with our own scripts for the force constants, the four-phonon rates and the isotopes' scattering", "known_error": "In our test of r²SCAN near 300 K on 44 crystals that are bonded in three dimensions, it lay typically 13% above single crystals' measured values and 50% above polycrystals', and one in ten was off by a factor of 2. Our first tests had four-phonon rates from the quartic constants alone. With this record's method, on r²SCAN's or r²SCAN+rVV10's forces from the DFT code, 68 crystals' conductivities near 300 K lay a median of 12% above their measured values, and missed them by a factor of 1.3 on average. Most of those have no molecular ion."}, "notes": ["The crystal is taken as perfectly ordered, and any mixing of its elements on one kind of site, as in a solid solution, would usually lower the conductivity, and greatly if their masses differ widely.", "The conductivity is a mean over directions, for the perfect lattice as it is at 0 K, whether or not that survives to this temperature.", "The force constants were fitted to the forces in 40 randomly displaced supercells, with Born charges found by perturbation theory with r²SCAN.", "The strongest bonds set the cubic forces' share, which says little of a loosely held atom.", "The carriers' medians are weighted by the heat that each mode carries, and that of the free path needn't be the product of the other two. These medians follow whichever modes still carry the heat, so more scattering can raise them.", "Branches are counted from the lowest at each wavevector.", "The phonons' mesh has 225 wavevectors, and a listed mode's share of the heat is that of all its equivalent wavevectors together. The modes nearest Γ also stand for the longer waves that the mesh misses, so their shares, and those of the lowest frequencies, depend on the mesh.", "Tunnelling between branches is in the conductivity, and is left out of the shares of the heat and of the medians.", "Wavevectors q are in the reciprocal axes of the conventional cell.", "The remaining notes are on the crystal's structure and ground state.", "The gap in r²SCAN is typically 20 to 30% too narrow, by our tests."], "structure": {"cell": {"a": 8.707, "c": 24.529}, "sites": [["Rb", "6b", 0, 0, 0], ["Zr", "12c", 0, 0, 0.1511], ["P", "18e", 0.2848, 0, 0.25], ["O", "36f", 0.0262, 0.2017, 0.9004], ["O", "36f", 0.0548, 0.2143, 0.2009]], "relaxed_in": "r²SCAN", "starting_structure": "a calculated one from the Materials Cloud three-dimensional crystals database, as copied in the data set Massive Atomic Diversity"}, "values": {"conductivity_W_per_m_K": 1.7, "conductivity_by_axis_W_per_m_K": {"a": 1.6, "b": 1.6, "c": 1.7}, "isotopically_pure_conductivity_W_per_m_K": 1.7, "conductivity_in_100_nm_grains_W_per_m_K": 1.6, "conductivity_by_axis_within_one_100_nm_grain_W_per_m_K": {"a": 1.5, "b": 1.5, "c": 1.6}, "frequency_below_which_heat_is_carried_in_100_nm_grains_cm-1": {"50%": 106, "90%": 303}, "percent_of_heat_by_the_lowest_three_branches_in_100_nm_grains": 19, "lattice_thermal_diffusivity_mm2_per_s": 0.89, "isochoric_heat_capacity_MJ_per_m3_K": 1.86, "heat_carriers": {"median_free_path_nm": 2.7, "median_speed_km_per_s": 2.5, "median_lifetime_ps": 1.2, "percent_of_heat_capacity_that_carries_half_the_heat": 3.8}, "frequency_below_which_heat_is_carried_cm-1": {"50%": 96, "90%": 287}, "percent_of_heat_by_frequency_cm-1": {"0 to 50": 26, "50 to 100": 26, "100 to 150": 14, "150 to 200": 14, "200 to 250": 9, "250 to 300": 1, "300 to 350": 3, "350 to 400": 4, "over 400": 3}, "percent_of_heat_by_branch": {"1": 10, "2": 12, "3": 2, "4": 0, "5": 6, "6": 7, "7 to 108": 62}, "modes_that_carry_the_most_heat": [{"branch": 1, "at": "q = (1/5, 0, 0)", "equivalent_wavevectors": 6, "frequency_cm-1": 28, "speed_km_per_s": 2.8, "lifetime_ps": 18, "percent_of_heat": 5.5}, {"branch": 2, "at": "q = (0, 1/5, 1/3)", "equivalent_wavevectors": 6, "frequency_cm-1": 33, "speed_km_per_s": 3.5, "lifetime_ps": 9.0, "percent_of_heat": 3.9}, {"branch": 2, "at": "q = (1/5, 0, 0)", "equivalent_wavevectors": 6, "frequency_cm-1": 40, "speed_km_per_s": 4.0, "lifetime_ps": 5.7, "percent_of_heat": 3.7}, {"branch": 2, "at": "q = (1/5, 0, 1/3)", "equivalent_wavevectors": 6, "frequency_cm-1": 36, "speed_km_per_s": 3.3, "lifetime_ps": 6.7, "percent_of_heat": 2.4}, {"branch": 1, "at": "q = (0, 1/5, 1/3)", "equivalent_wavevectors": 6, "frequency_cm-1": 30, "speed_km_per_s": 2.4, "lifetime_ps": 10, "percent_of_heat": 1.9}, {"branch": 3, "at": "q = (0, 0, 1/3)", "equivalent_wavevectors": 2, "frequency_cm-1": 34, "speed_km_per_s": 7.5, "lifetime_ps": 5.4, "percent_of_heat": 1.8}, {"branch": 1, "at": "q = (0, 0, 1/3)", "equivalent_wavevectors": 2, "frequency_cm-1": 21, "speed_km_per_s": 4.2, "lifetime_ps": 17, "percent_of_heat": 1.8}, {"branch": 2, "at": "q = (0, 0, 1/3)", "equivalent_wavevectors": 2, "frequency_cm-1": 21, "speed_km_per_s": 4.2, "lifetime_ps": 17, "percent_of_heat": 1.8}], "heat_capacity_weighted_anharmonic_linewidth_percent_of_frequency": 3.3, "cubic_forces_at_classical_thermal_displacements_percent_of_harmonic": 13, "four_phonon_percent_of_heat_carrying_phonons_scattering": 10, "tunnelling_percent_of_conductivity": 36}, "ground_state": {"method": "r²SCAN", "program": "dft", "energy_above_hull_meV_per_atom": 0, "magnetic_order": "none"}, "notes_on_the_results": {"notes": ["The isotopes' scattering is by Tamura's formula, with each atom's density of modes from our own sum over 9,259 wavevectors, in place of phono3py's widths.", "The four-phonon rates are our own sum of the golden rule. Beside the quartic constants, their amplitude has the cubic ones in second order, which cancel much of the quartic term where stiff bonds swing.", "Resonances, which the three-phonon rates already count, are subtracted from the four-phonon ones, and a rate that then falls below zero is set to zero.", "The conductivity along c may not be converged, since the mesh of phonons has no more wavevectors along c than the coarser one that checks it.", "The conductivity would be 8% higher without four-phonon scattering, and unchanged in the relaxation-time approximation.", "Our own correction for the longest sound waves, which phono3py's mesh samples poorly, gives 5% of the conductivity.", "The grains' walls are taken to scatter every phonon. The conductivity in grains includes 0.60 W/(m K) of tunnelling, which was calculated again with the walls' scattering added to the modes' widths. The values by axis within one grain include tunnelling.", "Tunnelling isn't calculated again for the mean values without four-phonon scattering and with one isotope of each element, but is held at 0.60 W/(m K).", "By the fitted force constants, the lowest optical mode at Γ is 44 cm⁻¹, moving the atoms mostly perpendicular to c, with 94% of its kinetic energy on Rb; and the lowest mode of the waves that double the cell, at q = (0, 1/2, 1), is 33 cm⁻¹, moving the atoms mostly perpendicular to c, with 87% of its kinetic energy on Rb and 11% on O. Under 40 cm⁻¹ the fit can be off by tens of cm⁻¹, and can hide a weak instability. A mode can be low because its atoms are heavy, so these shares needn't show which atom is held most loosely.", "A separate calculation of its harmonic spectrum, by frozen waves, found no imaginary mode at its own wavevectors."]}, "run_times": {"this_property": ["Drawing of randomly displaced supercells: 3 s on 4 vCPUs (AMD EPYC).", "r²SCAN single point, 44 runs: from 7 s (108 atoms, 2 k-points) to 34 s (180 atoms, 4 k-points) on 16 vCPUs, summing to 14 min.", "r²SCAN DFPT permittivity and Born charges with their ground state (36 atoms, 25 k-points, further k-points of its own for the field's response): 22 s on 16 vCPUs (AMD EPYC).", "phono3py and our own script, phonon Boltzmann transport with three-phonon scattering and randomly sampled four-phonon processes, after a fit of force constants to given forces (36 atoms, 225 three-phonon q-points): 17 min on 16 vCPUs (AMD EPYC).", "Together these used 8.3 vCPU-hours."]}}